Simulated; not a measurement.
{"formula": "K3La2ScSe6", "space_group": "C2/m", "property": "effective masses", "method": {"name": "r²SCAN+rVV10 without spin–orbit coupling or phonons, as the bare bands' conductivity masses, averaged over each edge's carriers at 300 K", "program": "The DFT code and BoltzTraP2 26.3.1", "known_error": "In our tests against HSE06 with spin–orbit coupling, r²SCAN's mean masses were 8% off for the electrons of 12 semiconductors and 13% off for the holes of nine, which were mostly too light."}, "notes": ["A carrier's mass is the harmonic mean over directions.", "The distance to the next band is the least at one k-point, among the states within 0.1 eV of the edge.", "Coordinates of k are in the reciprocal axes of the conventional cell.", "The remaining notes are on the crystal's structure and ground state.", "The gap in r²SCAN+rVV10 is typically 20 to 30% too narrow, by our tests."], "structure": {"cell": {"a": 7.402, "b": 12.824, "c": 7.934, "beta": 108.23}, "sites": [["K", "2a", 0, 0, 0], ["K", "4g", 0, 0.3298, 0], ["La", "4h", 0, 0.1663, 0.5], ["Sc", "2d", 0, 0.5, 0.5], ["Se", "4i", 0.2602, 0, 0.7091], ["Se", "8j", 0.225, 0.3447, 0.709]], "relaxed_in": "r²SCAN+rVV10", "starting_structure": "a calculated one from the Alexandria database"}, "values": {"electron_mass_mₑ": 0.76, "electron_masses_by_direction_mₑ": {"along b": 0.65, "at 10° from the normal to the bc plane": 0.73, "at 10° from c": 0.95}, "electron_density_of_states_mass_mₑ": 1.4, "effective_density_of_conduction_states_at_300_K_per_cm3": 4e+19, "conduction_bottom_at": "zone-boundary point k = (0, 1, 0)", "distance_to_the_next_conduction_band_eV": 0.21, "hole_mass_mₑ": 1.0, "hole_masses_by_direction_mₑ": {"along a": 0.73, "along b": 0.74, "normal to the ab plane": 3.4}, "hole_density_of_states_mass_mₑ": 1.7, "effective_density_of_valence_states_at_300_K_per_cm3": 5.5e+19, "valence_top_at": "Γ", "distance_to_the_next_valence_band_eV": 0.0}, "ground_state": {"method": "r²SCAN+rVV10", "program": "dft", "energy_above_hull_meV_per_atom": 24, "magnetic_order": "none"}, "run_times": {"this_property": ["r²SCAN+rVV10 single point with band energies, 6 runs (12 atoms, 3×3×3 k-mesh): from 13 s (bands at 260 k-points) to 39 s (bands at 320 k-points) on 16 vCPUs, summing to 2.1 min.", "BoltzTraP2, band interpolation and Boltzmann transport (12 atoms, 7 bands, 760 irreducible k-points): 25 s on 4 vCPUs (AMD EPYC).", "Together these used 35 vCPU-minutes."]}}